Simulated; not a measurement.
{"formula": "SrGa2Si2O8", "space_group": "P2_1/c", "property": "point defect", "of": {"defect": "Si vacancy", "site": ["Si", "4e", 0.4463, 0.7008, 0.062]}, "method": {"name": "r²SCAN supercell at one k-point, searched from several starting structures in PBEsol, corrected for its size, and set against HSE06's band edges", "program": "VASP 6.6.1, with our DFT code for the band edges and the permittivity, and pydefect 0.10.1 for the correction"}, "notes": ["The remaining notes are on the crystal's structure and ground state.", "The gap in r²SCAN is typically 20 to 30% too narrow, by our tests."], "caution": "Some of these results are doubtful; see the notes after them.", "structure": {"cell": {"a": 8.406, "b": 9.512, "c": 9.01, "beta": 90.72}, "sites": [["Sr", "4e", 0.2484, 0.0865, 0.1113], ["Ga", "4e", 0.0731, 0.6902, 0.0534], ["Ga", "4e", 0.4305, 0.0747, 0.7282], ["Si", "4e", 0.0595, 0.0817, 0.7435], ["Si", "4e", 0.4463, 0.7008, 0.062], ["O", "4e", 0.0115, 0.0689, 0.3098], ["O", "4e", 0.0593, 0.6285, 0.6232], ["O", "4e", 0.0635, 0.1932, 0.6074], ["O", "4e", 0.2365, 0.0741, 0.8197], ["O", "4e", 0.2747, 0.6441, 0.0067], ["O", "4e", 0.4261, 0.1965, 0.5727], ["O", "4e", 0.4382, 0.6363, 0.6193], ["O", "4e", 0.4842, 0.0985, 0.3058]], "relaxed_in": "r²SCAN", "starting_structure": "a calculated one from the Materials Project"}, "values": {"host_band_gap_eV": 5.97, "stable_charges": [2, 1, 0, -1, -2, -3, -4], "transition_levels": [{"charges": "+2/+1", "above_valence_band_eV": 0.73, "below_conduction_band_eV": 5.24}, {"charges": "+1/0", "above_valence_band_eV": 1.95, "below_conduction_band_eV": 4.01}, {"charges": "0/-1", "above_valence_band_eV": 2.96, "below_conduction_band_eV": 3.01}, {"charges": "-1/-2", "above_valence_band_eV": 3.32, "below_conduction_band_eV": 2.65}, {"charges": "-2/-3", "above_valence_band_eV": 3.96, "below_conduction_band_eV": 2.01}, {"charges": "-3/-4", "above_valence_band_eV": 4.33, "below_conduction_band_eV": 1.63}], "formation_energy_with_fermi_level_at_valence_band_top_eV": {"+2": 3.43, "+1": 4.16, "0": 6.11, "-1": 9.07, "-2": 12.39, "-3": 16.34, "-4": 20.68}, "formation_energy_with_fermi_level_in_mid_gap_eV": 6.08, "growth_for_these_energies": {"favours_the_defect": "most", "chemical_potentials_from_elements_at_0_K_eV": {"Si": -7.14}, "in_equilibrium_with": ["O₂ gas at 1000 K and 1 bar", "solid Ga₂O₃ from the Materials Project", "solid Sr₂Ga₂SiO₇ (structure by analogy)"]}, "opposite_growth": {"chemical_potentials_from_elements_at_0_K_eV": {"Si": -1.88}, "in_equilibrium_with": ["elemental Ga", "solid SiO₂ from the Materials Project", "solid SrSiO₃ from the Materials Project"], "adds_to_formation_energy_eV": 5.26}, "unpaired_electrons": {"+2": 0, "+1": 1, "0": 0, "-1": 1, "-2": 0, "-3": 1, "-4": 0}, "capture_of_a_carrier": {"charge_before": 0, "captures": "electron", "zero_phonon_line_eV": 3.01, "relaxation_energy_eV": 3.35, "mean_phonon_energy_meV": null, "huang_rhys_factor": null, "classical_barrier_to_nonradiative_capture_eV": null, "emission_peak_if_radiative_eV": null, "emission_width_at_300_K_eV": null}}, "ground_state": {"method": "r²SCAN", "program": "our DFT code", "energy_above_hull_meV_per_atom": 0, "magnetic_order": "none"}, "notes_on_the_results": {"notes": ["Charges from +2 to −4 were calculated, in a supercell of 104 atoms whose images lie 12.2 Å apart. There, at one mean-value k-point, away from Γ, VASP relaxed 60 defect structures with PBEsol, and then, with r²SCAN, the best at each charge that the defect held. A relaxation stops, often at its first step in the second functional, once it is predicted to gain under 4 meV more in the first or 8 meV in the second, and that gain is counted. One that runs out of steps may have up to 50 meV left. The size correction (after Kumagai and Oba) uses a static permittivity of 6.5 to 7.1 by axis. Of two sites it is on the one that is lowest at a charge of −4, by 0.57 eV in PBEsol. Its other charges were started only there, and on another site its levels may differ.", "Aligned by the mean electrostatic potential, HSE06's valence-band top lies 0.85 eV below r²SCAN's, and its conduction-band bottom 0.36 eV above r²SCAN's, whose gap is 4.76 eV with the supercell's settings. Unless it is said below, a deep level stays put while those edges move, so its depth changes by that edge's shift.", "At a charge of −4, one Ga atom nearby moves 2.2 Å towards the site, and then has 4 O at 1.81 to 1.97 Å. At a charge of −3, with one unpaired electron and 70% of the atoms' spin on one O, one Ga atom nearby moves 2.2 Å towards the site, and then has 4 O at 1.81 to 1.94 Å. At a charge of −2, one O atom nearby moves 1.0 Å, and then has 1 O at 1.47 Å, while 3 other O atoms move 0.7 to 0.8 Å. At a charge of −1, with one unpaired electron and 91% of the atoms' spin on three O, its 4 nearest O (at first 1.61 to 1.64 Å away) move by up to 0.4 Å outwards and 0.1 Å inwards, and two O have formed a bond of 1.39 Å. At a charge of 0, one O atom nearby moves 2.2 Å, into the empty site, and then has 2 O at 1.49 Å.", "At a charge of 0 the defect can capture an electron from the conduction-band bottom, which frees 3.01 eV. The atoms then rearrange, by 11.3 amu^½ Å in mass-weighted distance, and give 3.35 eV to phonons, which is more than that, so it gives off no light. Of that relaxation, 0.28 eV is the correction for the cell's size, mostly for the ions' polarisation beyond it. The motion and its forces are only those within the cell. An atom moves by 1.5 Å or more, so that distance is too long if a like site lies nearer. By the forces that set off that motion, the phonons' mean energy is 14 meV, and so the Huang–Rhys factor is 236. The two states' parabolas cross 0.01 eV up, which is the classical barrier to capture without light. Any error in HSE06's gap passes into these energies. One pair of parabolas doesn't describe so long a move, so the phonons' energy, the Huang–Rhys factor and the barrier can't be trusted. In our tests in GaN, this method's emission peaks were 0.15 to 0.9 eV too low.", "At a charge of 0 at least one starting structure didn't settle, or rearranged the whole cell, and is left out. At a charge of −2 or above, the vacancy's holes can bond the anions around it in many ways. So further starting structures brought those anions together, or moved one towards the empty site. The most promising new structures, if any, were also relaxed in r²SCAN, and count where it finds them clearly lower. A still lower one isn't ruled out.", "O₂ is taken as no richer than at 1000 K and 1 bar, and all else is at 0 K. With the Fermi level less than 0.80 eV below the conduction-band bottom its energy is below zero, so it would form until it had pushed the Fermi level back.", "The size correction reaches 4.1 eV, so the energy at a charge of −3 and −4 is less sure. The level (+2/+1) lies inside r²SCAN's own valence band, and would leave the gap if it moved with that edge to HSE06's. By this method, the last hole at a charge of +2 is bound hardly more deeply, if at all, than one that traps itself in the perfect crystal, which gains 0.92 eV with its self-interaction avoided. So it may belong or pass to the host, and that charge may not be stable. Its structure at a charge of +2 and +1 isn't described here, and may differ by bonds that are broken or made. Only the nearest neighbours are listed, so longer bonds may be left out. HSE06 often makes so wide a gap too narrow, by a few tenths of an eV or, in the widest, by over 2 eV, so levels may lie further from one edge or both than is given, and one just inside the true gap may be missed. The edges' error also passes into the formation energies of charged states, and of those with a shallow or localised carrier.", "The remaining notes are on the crystal's structure and ground state.", "Learned potentials relaxed some other structures of this formula and put them higher, and DFT didn't calculate them, so one may still be lower."], "on_the_method": {"known_error": "This sort of defect wasn't checked systematically, but donors' levels deeper than 0.1 eV were 0.4 eV from measured ones on average, and anion vacancies' 0.6 eV; formation energies were 0.5 eV off for Schottky and Frenkel pairs, nearly all in halides, and a like calculation of neutral oxygen vacancies was 0.8 eV off."}}, "run_times": {"this_property": ["Our DFT code, r²SCAN single point (52 atoms, 16 k-points): 17 s on 16 vCPUs (Intel Xeon).", "Our DFT code, HSE06 single point (52 atoms, 8 k-points): 2.5 min on 32 vCPUs (Intel Xeon).", "Our DFT code, r²SCAN single point with band energies (52 atoms, 36 k-points, bands at 4 k-points): 33 s on 16 vCPUs (Intel Xeon).", "Our DFT code, r²SCAN DFPT Γ-point phonons, permittivity and Born charges with their ground state (52 atoms, 16 k-points, further k-points of its own for the field's response): 5.0 min on 16 vCPUs (Intel Xeon).", "pydefect, finite-size charge corrections, 53 runs: 1 to 3 s each on 4 vCPUs, summing to 1.9 min.", "Its runs, timed or not, include those on the perfect crystal, and any on an element, but not those behind its hull of competing phases."]}}